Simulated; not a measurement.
{"formula": "CuAlO2", "space_group": "P6_3/mmc", "property": "point defect", "of": {"defect": "Mg on Cu's site"}, "method": {"name": "r²SCAN supercell at one k-point, searched from several starting structures in PBEsol, corrected for its size, and set against HSE06's band edges", "program": "VASP 6.6.1, with our DFT code for the band edges and the permittivity, and pydefect 0.10.1 for the correction", "known_error": "Twenty donors' levels were 0.15 eV from measured ones on average, but the seven deeper than 0.1 eV were 0.4 off and the worst 1.4; formation energies were 0.5 eV off for Schottky and Frenkel pairs, nearly all in halides, and a like calculation of neutral oxygen vacancies was 0.8 eV off."}, "notes": ["Charges from +1 to −1 were calculated, in a supercell of 96 atoms whose images lie 9.9 Å apart. There, at one mean-value k-point, away from Γ, VASP relaxed seven defect structures with PBEsol, and then, with r²SCAN, the best at each charge that the defect held. A relaxation stops, often at its first step in the second functional, once it is predicted to gain under 4 meV more in the first or 8 meV in the second, and that gain is counted. One that runs out of steps may have up to 50 meV left. The size correction (after Kumagai and Oba) uses a static permittivity of 6.7 to 10.2 by axis.", "O₂ is taken as no richer than at 1000 K and 1 bar, and all else is at 0 K.", "The remaining notes are on the crystal's structure and ground state.", "r²SCAN puts Cu's and Ag's filled d levels too high, so such a compound's gap is typically 0.8 to 1.5 eV too narrow, and can close."], "caution": "Some of these results are doubtful; see the notes after them.", "structure": {"cell": {"a": 2.845, "c": 11.295}, "sites": [["Cu", "2c", "1/3", "2/3", 0.25], ["Al", "2a", 0, 0, 0], ["O", "4f", "1/3", "2/3", 0.0853]], "relaxed_in": "r²SCAN", "starting_structure": "a measured one from the Crystallography Open Database"}, "values": {"host_band_gap_eV": 3.49, "stable_charges": [1, 0, -1], "transition_levels": [{"charges": "+1/0", "above_valence_band_eV": 2.58, "below_conduction_band_eV": 0.91}, {"charges": "0/-1", "above_valence_band_eV": 3.23, "below_conduction_band_eV": 0.26}], "formation_energy_with_fermi_level_at_valence_band_top_eV": {"+1": 1.31, "0": 3.89, "-1": 7.12}, "formation_energy_with_fermi_level_in_mid_gap_eV": 3.05, "growth_for_these_energies": {"favours_the_defect": "most", "chemical_potentials_from_elements_at_0_K_eV": {"Mg": -4.48, "Cu": 0.0}, "in_equilibrium_with": ["elemental Cu", "solid MgAl₂O₄ from the Materials Project"]}, "unpaired_electrons": {"+1": 0, "0": 1, "-1": 0}, "capture_of_a_carrier": {"charge_before": 0, "captures": "hole", "zero_phonon_line_eV": 2.58, "relaxation_energy_eV": 0.32, "mean_phonon_energy_meV": 87, "huang_rhys_factor": 3.7, "classical_barrier_to_nonradiative_capture_eV": 4.01, "emission_peak_if_radiative_eV": 2.26, "emission_width_at_300_K_eV": 0.41}}, "ground_state": {"method": "r²SCAN", "program": "our DFT code", "energy_above_hull_meV_per_atom": 0, "magnetic_order": "none"}, "notes_on_the_results": {"notes": ["Aligned by the mean electrostatic potential, HSE06's valence-band top lies 0.86 eV below r²SCAN's, and its conduction-band bottom 0.35 eV above r²SCAN's, whose gap is 2.28 eV with the supercell's settings. Unless it is said below, a deep level stays put while those edges move, so its depth changes by that edge's shift.", "At a charge of +1, it has 2 O at 1.88 Å, where Cu had 2 O at 1.86 Å. At a charge of 0, with one unpaired electron, it has 2 O at 1.92 Å, where Cu had 2 O at 1.86 Å. At a charge of −1, it has 2 O at 1.96 Å, where Cu had 2 O at 1.86 Å.", "At a charge of 0 the defect can capture a hole from the valence-band top, which frees 2.58 eV. The atoms then move, by 1.1 amu^½ Å in mass-weighted distance, and give 0.32 eV to phonons, so the emission peaks at 2.26 eV. Of that relaxation, 0.16 eV is the correction for the cell's size, mostly for the ions' polarisation beyond it. The motion and its forces are only those within the cell. By the forces that set off that motion, the phonons' mean energy is 87 meV, and so the Huang–Rhys factor is 3.7. That makes the band 0.39 eV wide at half its height in the cold, and 0.41 eV at 300 K. The two states' parabolas cross 4.0 eV up, which is the classical barrier to capture without light. Any error in HSE06's gap passes into these energies. Stiff modes rule the phonons' mean energy, so the Huang–Rhys factor is a lower bound. In our tests in GaN, this method's emission peaks were 0.15 to 0.9 eV too low.", "The level (0/−1) lies inside r²SCAN's own conduction band, and would leave the gap if it moved with that edge to HSE06's. Only the nearest neighbours are listed, so longer bonds may be left out. HSE06 often makes so wide a gap too narrow, by a few tenths of an eV or, in the widest, by over 2 eV, so levels may lie further from one edge or both than is given, and one just inside the true gap may be missed. The edges' error also passes into the formation energies of charged states, and of those with a shallow or localised carrier."]}, "run_times": {"this_property": ["Our DFT code, r²SCAN single point (8 atoms, 128 k-points): 3 s on 4 vCPUs (AMD EPYC 9R45).", "Our DFT code, HSE06 single point with band energies (8 atoms, 128 k-points, bands at 4 k-points): 19 s on 16 vCPUs (Intel Xeon).", "Our DFT code, r²SCAN single point with band energies (8 atoms, 300 k-points, bands at 4 k-points): 5 s on 4 vCPUs (Intel Xeon 6975P-C).", "Our DFT code, r²SCAN DFPT Γ-point phonons, permittivity and Born charges with their ground state (8 atoms, 300 k-points, further k-points of its own for the field's response): 28 s on 4 vCPUs (AMD EPYC 9R45).", "pydefect, finite-size charge corrections, 9 runs: 2 to 3 s each on 4 vCPUs, summing to 23 s.", "Its runs, timed or not, include those on the perfect crystal, and any on an element, but not those behind its hull of competing phases."]}}